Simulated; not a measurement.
{"material": "amorphous BaO on 4H-SiC", "family": "amorphous insulators on GaN and silicon carbide", "design": {"channel": "4H-SiC", "host": "Ba", "guest": null, "share": 0.5, "nitrogen": 0}, "what": "one cell of amorphous BaO", "formula": "Ba44O44", "method": "Quenched from the melt with the learned potential PET-MAD, which also gave the vibrations, and relaxed with its cell in r²SCAN (our DFT code). The gap with vibrations is from one snapshot, so its difference from the gap at rest is noisy. A gap is at Γ. It passes over one filled level for every 20 anions, and up to as many empty ones that are spread over fewer than ten atoms. Our DFT code is version 0.2.0, and VASP is version 6.6.1, in our patched build r10. PET-MAD gives forces in two ways, as the gradient of its energy and by a quicker direct prediction, which needn't agree with it. This cell was quenched with the gradient, and the glasses in the method's own check against measurements with the direct forces. The optical permittivity is from r²SCAN in VASP.", "check_against_measurements": {"summary": "Barriers for holes were compared with 18 photoemission values from three groups, mostly of simple oxides on GaN. A change of insulator within one group's values was 0.63 eV off, against 1.03 eV for predicting no change, but among the metal oxides alone it was hardly better than predicting no change. Barriers for electrons failed the same check (1.6 eV off, no better than no change), and oxynitrides, the interface's own dipole and the other properties are unchecked.", "properties": {"barrier for holes": {"bar": "missed, with an error in a change of 0.63 eV, where 0.5 was allowed and predicting no change gives 1.03", "least_change_taken_as_resolved": "0.65 eV"}}, "failed": {"barrier for electrons": "an error in a change of 1.63 eV, against a bar of 0.50 and 1.60 for predicting no change"}}, "known_limit": "Against 12 measured cases on GaN and SiC, ten of this method's conduction edges were within about 0.8 eV, as often high as low. MgO's was about 3 eV too low, and that of an oxide of Al and Ti 1.5 eV too high. So a change in the barrier for electrons between insulators was no better than predicting none.", "caveats": ["By our own rule, a cell is partly crystallised if its cations' strongest Bragg peak is over half a perfect crystal's. Glassy ones have 0.15 to 0.4 of it, and some lie between.", "The hybrid's gaps of these glasses can miss those of real films by about 2 eV either way. Silica's is 9.9 eV against a measured 8.9 (Afanas'ev and Stesmans, 2000), and MgO's barriers on GaN are 2.3 eV for holes and 0.1 for electrons, against a measured 1.2 and 2.8 (Supardan and colleagues, 2019)."], "quench_ps": 13.8, "partly_crystallised": false, "density_g_cm3": 5.391, "optical_permittivity_zz": 3.751, "gap_ev": {"r2scan": 2.621, "hse06": 3.478, "dielectric_dependent_pbe0": 4.335, "dielectric_dependent_pbe0_with_vibrations": 4.117}, "cations": {"Ba": {"anions_around": 4.75, "median_bond_angstrom": 2.651}}, "largest_force_left_ev_angstrom": 0.037, "structure_from_learned_potential": {"lattice_angstrom": [[12.774, 0.0, 0.0], [0.0, 12.774, 0.0], [0.0, 0.0, 12.774]], "sites_fractional": [["Ba", 0.4191, 0.765, 0.6003], ["O", 0.4359, 0.4322, 0.3029], ["O", 0.7029, 0.3875, 0.4751], ["Ba", 0.1754, 0.689, 0.1158], ["O", 0.1184, 0.7675, 0.9272], ["Ba", 0.0349, 0.8386, 0.6568], ["Ba", 0.0903, 0.6035, 0.4717], ["O", 0.6409, 0.081, 0.9516], ["Ba", 0.5959, 0.2391, 0.5622], ["O", 0.1197, 0.2474, 0.112], ["O", 0.1549, 0.2893, 0.4102], ["O", 0.6037, 0.3254, 0.748], ["Ba", 0.6005, 0.7549, 0.2719], ["Ba", 0.5332, 0.1477, 0.128], ["O", 0.0463, 0.7963, 0.4699], ["O", 0.3881, 0.2712, 0.5638], ["O", 0.093, 0.0185, 0.6611], ["Ba", 0.3858, 0.8969, 0.1376], ["Ba", 0.0077, 0.9037, 0.0556], ["Ba", 0.665, 0.8584, 0.5699], ["O", 0.3906, 0.9198, 0.9436], ["Ba", 0.1678, 0.3452, 0.6139], ["Ba", 0.8453, 0.0675, 0.617], ["O", 0.5838, 0.6334, 0.5678], ["Ba", 0.8894, 0.3229, 0.4315], ["O", 0.2872, 0.5872, 0.5264], ["O", 0.226, 0.2183, 0.7727], ["Ba", 0.7414, 0.5846, 0.4572], ["O", 0.3752, 0.6831, 0.1189], ["O", 0.9099, 0.2882, 0.8978], ["O", 0.9072, 0.0509, 0.429], ["Ba", 0.4008, 0.3323, 0.796], ["O", 0.4574, 0.964, 0.6092], ["Ba", 0.2609, 0.1683, 0.9952], ["Ba", 0.7276, 0.0548, 0.331], ["Ba", 0.1668, 0.0831, 0.2342], ["O", 0.6086, 0.3401, 0.0756], ["Ba", 0.1157, 0.3924, 0.9498], ["O", 0.2664, 0.0413, 0.4211], ["Ba", 0.4468, 0.4809, 0.5408], ["O", 0.0966, 0.0458, 0.9646], ["O", 0.5803, 0.945, 0.1967], ["O", 0.3999, 0.5206, 0.7398], ["Ba", 0.7275, 0.553, 0.0276], ["Ba", 0.4716, 0.002, 0.4071], ["O", 0.3151, 0.3642, 0.9753], ["O", 0.831, 0.7552, 0.0025], ["O", 0.344, 0.0999, 0.1694], ["Ba", 0.5247, 0.984, 0.8142], ["Ba", 0.9219, 0.8741, 0.3429], ["O", 0.7117, 0.5766, 0.2441], ["Ba", 0.1171, 0.391, 0.2487], ["Ba", 0.9762, 0.6343, 0.9089], ["Ba", 0.8917, 0.4041, 0.7354], ["O", 0.1586, 0.5942, 0.2918], ["Ba", 0.0418, 0.1507, 0.8024], ["O", 0.8665, 0.0155, 0.1578], ["Ba", 0.4456, 0.4642, 0.0757], ["O", 0.0745, 0.4779, 0.7554], ["O", 0.5646, 0.7976, 0.7899], ["Ba", 0.4326, 0.7093, 0.9111], ["Ba", 0.3551, 0.6097, 0.3191], ["Ba", 0.3575, 0.257, 0.3638], ["O", 0.0442, 0.5367, 0.0606], ["Ba", 0.2163, 0.9126, 0.8489], ["O", 0.5633, 0.1842, 0.3259], ["Ba", 0.7536, 0.761, 0.8182], ["Ba", 0.302, 0.0805, 0.6243], ["Ba", 0.6969, 0.2641, 0.9115], ["O", 0.2427, 0.7961, 0.6905], ["Ba", 0.2286, 0.6063, 0.7281], ["Ba", 0.2229, 0.8472, 0.3963], ["O", 0.9843, 0.2563, 0.615], ["O", 0.6785, 0.0572, 0.5264], ["O", 0.9099, 0.351, 0.233], ["O", 0.7964, 0.562, 0.825], ["Ba", 0.077, 0.1173, 0.4879], ["O", 0.7345, 0.8296, 0.3872], ["O", 0.4275, 0.8047, 0.3806], ["O", 0.5645, 0.5768, 0.9491], ["Ba", 0.6326, 0.3804, 0.2784], ["Ba", 0.7223, 0.9331, 0.0564], ["Ba", 0.9112, 0.547, 0.2264], ["O", 0.9278, 0.511, 0.4225], ["Ba", 0.9256, 0.2094, 0.0927], ["O", 0.8314, 0.8806, 0.6774], ["O", 0.1497, 0.8837, 0.2105], ["Ba", 0.6085, 0.5325, 0.7509]]}, "structure_after_r2scan": {"lattice_angstrom": [[13.155, -0.089, 0.425], [-0.089, 12.685, -0.056], [0.425, -0.056, 12.468]], "sites_fractional": [["Ba", 0.4312, 0.7587, 0.6125], ["O", 0.4431, 0.4434, 0.3062], ["O", 0.7015, 0.3837, 0.4749], ["Ba", 0.1695, 0.6957, 0.1146], ["O", 0.1341, 0.7486, 0.9031], ["Ba", 0.0222, 0.845, 0.6735], ["Ba", 0.0839, 0.6089, 0.4826], ["O", 0.6414, 0.0764, 0.9533], ["Ba", 0.5874, 0.2373, 0.5597], ["O", 0.1133, 0.2324, 0.0946], ["O", 0.1601, 0.2746, 0.3915], ["O", 0.5823, 0.3288, 0.7517], ["Ba", 0.6003, 0.7459, 0.2864], ["Ba", 0.5371, 0.1391, 0.1326], ["O", 0.0342, 0.8039, 0.4809], ["O", 0.3858, 0.2861, 0.5616], ["O", 0.1124, 0.017, 0.6549], ["Ba", 0.3859, 0.8925, 0.1387], ["Ba", 0.0086, 0.9142, 0.0445], ["Ba", 0.6782, 0.8506, 0.5761], ["O", 0.3898, 0.9083, 0.9391], ["Ba", 0.1743, 0.3571, 0.5932], ["Ba", 0.8326, 0.0764, 0.6271], ["O", 0.5895, 0.6399, 0.5557], ["Ba", 0.887, 0.3168, 0.435], ["O", 0.2643, 0.5311, 0.5362], ["O", 0.217, 0.2465, 0.777], ["Ba", 0.7477, 0.5791, 0.4553], ["O", 0.3634, 0.6752, 0.1225], ["O", 0.8989, 0.2851, 0.8945], ["O", 0.9015, 0.0565, 0.4335], ["Ba", 0.3896, 0.3592, 0.7905], ["O", 0.4338, 0.9632, 0.6267], ["Ba", 0.2627, 0.1645, 0.9821], ["Ba", 0.7326, 0.0474, 0.3369], ["Ba", 0.1755, 0.08, 0.2375], ["O", 0.6214, 0.346, 0.0734], ["Ba", 0.1228, 0.393, 0.9407], ["O", 0.2837, 0.0526, 0.4239], ["Ba", 0.447, 0.484, 0.5298], ["O", 0.1208, 0.028, 0.9284], ["O", 0.5688, 0.9348, 0.2006], ["O", 0.4101, 0.5588, 0.7482], ["Ba", 0.7282, 0.524, 0.0305], ["Ba", 0.476, 0.9927, 0.4155], ["O", 0.3123, 0.374, 0.9839], ["O", 0.8558, 0.7827, 0.9928], ["O", 0.348, 0.1038, 0.1564], ["Ba", 0.527, 0.9831, 0.8107], ["Ba", 0.936, 0.8781, 0.3399], ["O", 0.7204, 0.5714, 0.2449], ["Ba", 0.125, 0.385, 0.2341], ["Ba", 0.9755, 0.6356, 0.9099], ["Ba", 0.9022, 0.4068, 0.7305], ["O", 0.1455, 0.5902, 0.2907], ["Ba", 0.0447, 0.1533, 0.7992], ["O", 0.8602, 0.026, 0.1524], ["Ba", 0.4477, 0.4679, 0.0818], ["O", 0.0729, 0.4836, 0.7539], ["O", 0.5708, 0.7972, 0.7774], ["Ba", 0.4391, 0.7011, 0.9114], ["Ba", 0.3359, 0.6121, 0.3228], ["Ba", 0.359, 0.2531, 0.3574], ["O", 0.0418, 0.5393, 0.0614], ["Ba", 0.2326, 0.8994, 0.8249], ["O", 0.5606, 0.1797, 0.3361], ["Ba", 0.7509, 0.7577, 0.832], ["Ba", 0.3009, 0.1028, 0.6273], ["Ba", 0.6936, 0.2584, 0.8995], ["O", 0.2237, 0.7796, 0.6404], ["Ba", 0.2231, 0.6111, 0.736], ["Ba", 0.2241, 0.8602, 0.4563], ["O", 0.9766, 0.2439, 0.6134], ["O", 0.6705, 0.0541, 0.5443], ["O", 0.9233, 0.3564, 0.2381], ["O", 0.7982, 0.5631, 0.821], ["Ba", 0.0721, 0.1162, 0.489], ["O", 0.7351, 0.8406, 0.3775], ["O", 0.4176, 0.7904, 0.3975], ["O", 0.577, 0.5825, 0.9562], ["Ba", 0.6306, 0.379, 0.2821], ["Ba", 0.7259, 0.9336, 0.0596], ["Ba", 0.9231, 0.5497, 0.2342], ["O", 0.9299, 0.506, 0.4487], ["Ba", 0.9199, 0.2173, 0.0926], ["O", 0.8283, 0.8862, 0.6894], ["O", 0.1212, 0.8891, 0.2075], ["Ba", 0.6143, 0.5338, 0.7457]]}, "run_times": ["r²SCAN and HSE06 on the channel's crystal in our DFT code (8 atoms): 8 s on 16 vCPUs (Intel Xeon).", "melt and quench of the insulator on the channel with PET-MAD, 10 runs (262 atoms): 591 to 2,908 s each on 16 vCPUs (AMD EPYC, Intel Xeon).", "r²SCAN relaxation of the stack in our DFT code, 10 runs (358 atoms): 234 to 407 s each on 16 vCPUs (AMD EPYC, Intel Xeon).", "melt, quench and vibrations of the glass with PET-MAD, on its energy's gradient, 6 runs (88 atoms): 2,094 to 2,319 s each on 4 vCPUs (AMD EPYC).", "r²SCAN relaxation of the glass in our DFT code, 6 runs (88 atoms): 248 to 737 s each on 16 vCPUs (AMD EPYC).", "levels of the glass in our DFT code, once with HSE06 and twice with dielectric-dependent PBE0, 6 runs (88 atoms): 301 to 802 s each on 16 vCPUs (AMD EPYC, Intel Xeon)."]}